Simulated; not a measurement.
{"formula": "Ti2AuO", "space_group": "Cmcm", "property": "plasma frequency and Fermi velocity", "method": {"name": "r²SCAN", "program": "The DFT code and BoltzTraP2 26.3.1", "known_error": "In our tests on 28 metals, its plasma frequencies missed the measured ones by 13% in the median and were mostly too high, most of all in the magnets Fe and FeSn, at 1.7 and 2.6 times the measured."}, "notes": ["BoltzTraP2 interpolated the bands from 1224 irreducible k-points. The sums over the Fermi surface are at 300 K, without spin–orbit coupling. The plasma frequency is Drude's, unscreened. All electrons are taken to have one mean free path λ, which isn't calculated. Correlations that make electrons heavier are left out.", "These are the figures of the magnetic order that is given, and can change much with that order."], "caution": "The crystal's structure or ground state is in some doubt; see the notes after the results.", "structure": {"cell": {"a": 2.973, "b": 16.986, "c": 4.213}, "sites": [["Ti", "4c", 0, 0.1117, 0.25], ["Ti", "4c", 0, 0.2924, 0.25], ["Au", "4c", 0, 0.4504, 0.25], ["O", "4c", 0, 0.7019, 0.25]], "relaxed_in": "r²SCAN", "starting_structure": "a calculated one from the Open Quantum Materials Database"}, "values": {"plasma_frequency_eV": 2.93, "rms_fermi_velocity_1e5_m_per_s": 2.65, "resistivity_times_mean_free_path_1e-16_ohm_m2": 17.0, "lowest_plasma_frequency_eV": 1.68, "highest_plasma_frequency_eV": 3.55, "resistivity_times_mean_free_path_along_best_axis_1e-16_ohm_m2": 12.2, "resistivity_times_mean_free_path_along_worst_axis_1e-16_ohm_m2": 48.5}, "ground_state": {"method": "r²SCAN", "program": "dft", "energy_above_hull_meV_per_atom": 119, "magnetic_order": "antiferromagnetic", "kind_of_order_is_decided_in_this_method": false}, "notes_on_the_results": {"notes": ["The plasma frequency is 3.55 eV along a, 3.21 along c and 1.68 along b, with a root mean square of 2.93. On their own k-mesh, these sums have 0.62 states per eV and atom at the Fermi level.", "The resistivity times λ is 12.2 × 10⁻¹⁶ Ω m² along a, 13.6 along c and 48.5 along b, with a harmonic mean of 17.0.", "The remaining notes are on the crystal's structure and ground state.", "The magnetic order is undecided, since the lowest states are too close to rank with confidence. DFT often gives a metal weak moments that the real one lacks, so this one's may not be real."]}, "run_times": {"this_property": ["r²SCAN single point with band energies, 8 runs (16 atoms, 480 k-points, spin-polarised): from 32 s (bands at 84 k-points) to 1.9 min (bands at 612 k-points) on 16 vCPUs, summing to 8.2 min.", "BoltzTraP2, band interpolation and Boltzmann transport, 4 runs (16 atoms, 20 bands): from 5 s (84 irreducible k-points) to 13 s (1,224 irreducible k-points) on 4 vCPUs (Intel Xeon), summing to 30 s.", "Together these used 2.2 vCPU-hours."]}}